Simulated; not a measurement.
{"formula": "Ca4Ag2Ga", "space_group": "R-3m", "property": "electric field gradients and quadrupole couplings", "method": {"name": "r²SCAN", "program": "dft", "known_error": "In our tests on 74 crystals, 83 quadrupole couplings of various elements lay typically 10% from the measured ones, and within 25% four times in five, though small ones can be far off."}, "notes": ["The gradients are for atoms at rest. Vzz is the tensor's principal value of largest size. A coupling is the size of eQVzz/h, for the isotope's tabulated quadrupole moment Q (Stone, IAEA, INDC(NDS)-0833, 2021). A site's number counts its element's sites in the structure's order."], "caution": "Some of these results are doubtful; see the notes after them.", "structure": {"cell": {"a": 5.186, "c": 25.266}, "sites": [["Ca", "6c", 0, 0, 0.1243], ["Ca", "6c", 0, 0, 0.3747], ["Ag", "6c", 0, 0, 0.2517], ["Ga", "3a", 0, 0, 0]], "relaxed_in": "r²SCAN", "starting_structure": "a calculated one from the Alexandria database"}, "values": {"sites": {"Ca1": {"Vzz_1e21_V_per_m2": -1.91, "asymmetry": 0.0, "isotope": "43Ca", "quadrupole_coupling_size_MHz": 1.88, "highest_NQR_line_MHz": 0.403}, "Ca2": {"Vzz_1e21_V_per_m2": 2.22, "asymmetry": 0.0, "isotope": "43Ca", "quadrupole_coupling_size_MHz": 2.19, "highest_NQR_line_MHz": 0.468}, "Ag": {"Vzz_1e21_V_per_m2": -0.51, "asymmetry": 0.0}, "Ga": {"Vzz_1e21_V_per_m2": 1.28, "asymmetry": 0.0, "Vzz_axis": "along c (towards a neighbouring Ca)", "isotope": "69Ga", "quadrupole_coupling_size_MHz": 5.29, "highest_NQR_line_MHz": 2.64}}}, "ground_state": {"method": "r²SCAN", "program": "dft", "energy_above_hull_meV_per_atom": 55, "magnetic_order": "none"}, "notes_on_the_results": {"notes": ["By Löwdin's projections, Ga's p orbital along the axis of Vzz holds 0.96 electrons, and the two across it 0.98 each on average. These counts move charge from anions to cations, so they compare only between sites with like neighbours, and to about 0.03 electron. In our tests an imbalance of under 0.2 electron followed the gradient poorly.", "At Ca1, Ca2 and Ag, a coarser mesh of k-points may change the gradient by up to a quarter, or by 0.04 × 10²¹ V/m² where it is small."]}, "run_times": {"this_property": ["r²SCAN single point with electric field gradients (7 atoms, 2,048 k-points): 10 s on 16 vCPUs (AMD EPYC).", "r²SCAN single point with electric field gradients (7 atoms, 864 k-points): 18 s on 4 vCPUs (AMD EPYC).", "r²SCAN single point (7 atoms, 500 k-points): 13 s on 4 vCPUs (AMD EPYC).", "Together these used 4.7 vCPU-minutes."]}}